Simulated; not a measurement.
{"formula": "Sc2TaRu5Si2", "space_group": "P4/mbm", "property": "relaxed structure and formation energy", "method": {"name": "r²SCAN", "program": "dft", "known_error": "On alloys and other crystals with few anions or none in our tests, it missed measured formation enthalpies by 0.05 eV per atom and volumes by 1.5% on average. Its competing phases and elements may have used any of our builds. Put on one zero, their energies agreed within 0.13 meV per atom in nine of ten, but about one magnetic run in fifty ended in another state."}, "notes": ["A learned potential took the relaxation's first steps, and DFT finished it. No distortion of lower symmetry was looked for, except any that an order of spins or orbitals brings, so the crystal may be unstable against one.", "The values with spin–orbit coupling rest on a further run, with no atom moved. All the others leave it out.", "The hull is built from a list of measured and predicted phases of these elements, in the same method. Most of those were relaxed by a learned potential and then loosely by DFT, which in a few left the potential's cell as it was.", "In our tests the cohesive energies of 22 transition metals missed by 0.4 eV per atom on average, and a compound carries its elements' errors in proportion.", "The states at the Fermi level are averaged over about 0.1 eV.", "A label such as Ru1 counts that element's sites, in the structure's order.", "Our list of phases has no other structure of this formula, so none was compared."], "structure": {"cell": {"a": 9.799, "c": 3.176}, "sites": [["Sc", "4g", 0.1727, 0.6727, 0], ["Ta", "2a", 0, 0, 0], ["Ru", "2c", 0, 0.5, 0.5], ["Ru", "8j", 0.0692, 0.2071, 0.5], ["Si", "4g", 0.3731, 0.8731, 0]], "relaxed_in": "r²SCAN", "before_relaxation": {"source": "a calculated one from the Alexandria database", "space_group": "P4/mbm", "cell": {"a": 9.863, "c": 3.193}, "sites": [["Sc", "4g", 0.1724, 0.6724, 0], ["Ta", "2a", 0, 0, 0], ["Ru", "2c", 0, 0.5, 0.5], ["Ru", "8j", 0.0686, 0.2067, 0.5], ["Si", "4g", 0.3728, 0.8728, 0]]}}, "values": {"formation_energy_eV_per_atom": -0.764, "energy_above_hull_meV_per_atom": 0, "cohesive_energy_eV_per_atom": 6.45, "band_gap_eV": 0.0, "states_at_fermi_level_per_eV_per_atom": 0.42, "unenhanced_sommerfeld_coefficient_mJ_per_K2_per_mol_of_atoms": 0.98, "density_g_per_cm3": 9.06, "volume_Å3_per_atom": 15.25, "magnetic_order": "none", "formation_energy_with_spin_orbit_eV_per_atom": -0.764, "band_gap_with_spin_orbit_eV": 0.0, "states_at_fermi_level_with_spin_orbit_per_eV_per_atom": 0.39, "dimensions_of_bonding": 3, "is_polar": false, "nearest_neighbours_Å": {"Ru–Si": 2.34, "Ta–Ru": 2.66, "Sc–Si": 2.78}, "neighbours": {"Sc": "3 Si (1 at 2.78 and 2 at 2.97 Å), 10 Ru (2 at 2.87, 4 at 3.01 and 4 at 3.09 Å), 2 Sc at 3.18 Å and 2 Ta at 3.63 Å", "Ta": "8 Ru at 2.66 Å, 2 Ta at 3.18 Å and 4 Sc at 3.63 Å", "Ru1": "4 Si at 2.37 Å, 4 Sc at 2.87 Å and 4 Ru at 2.95 Å", "Ru2": "2 Si at 2.34 Å (85° apart), 2 Ta at 2.66 Å, 6 Ru at 2.95 to 3.18 Å and 4 Sc (2 at 3.01 and 2 at 3.09 Å)", "Si": "6 Ru (4 at 2.34 and 2 at 2.37 Å) and 3 Sc (1 at 2.78 and 2 at 2.97 Å)"}, "shortest_distances_of_other_pairs_Å": {"Si–Si": 3.18, "Ta–Si": 3.86}, "lowest_mixture_of_other_formulas": [{"formula": "ScTaRu2", "space_group": "Fm-3m", "share_of_atoms": 0.4, "formation_energy_eV_per_atom": -0.68, "structure_is_from": "the Materials Project"}, {"formula": "Sc2Ru5Si3", "space_group": "P4/mbm", "share_of_atoms": 0.333, "formation_energy_eV_per_atom": -0.788, "structure_is_by_analogy": true}, {"formula": "ScRu4Si3", "space_group": "I4_1/amd", "share_of_atoms": 0.267, "formation_energy_eV_per_atom": -0.778, "structure_is_from": "our own calculations"}], "energy_above_that_mixture_meV_per_atom": -22}, "notes_on_the_results": {"notes": ["The formation energy is relative to hcp Sc (ferromagnetic in r²SCAN, unlike the real metal; the moments lower that metal by about 40 meV per Sc atom), bcc Ta, hcp Ru and diamond Si.", "The relaxed crystal is itself among the listed phases, one from Alexandria.", "No lower state came from starting with parallel spins."]}, "run_times": {"relaxation_and_ground_state": ["The learned potential PET-MAD, first guess at the structure, which DFT may not use (20 atoms): 13 s on 4 vCPUs (AMD EPYC).", "r²SCAN single point, 4 runs (20 atoms): from 19 s (108 k-points, light settings) to 39 s (108 k-points, spin-polarised, light settings) on 4 vCPUs (AMD EPYC), summing to 2.0 min.", "r²SCAN single point (20 atoms, 288 k-points): 9 s on 16 vCPUs (AMD EPYC).", "r²SCAN relaxation (20 atoms, 126 k-points, 5 steps): 19 s on 16 vCPUs (AMD EPYC).", "r²SCAN single point with band energies (20 atoms, 144 k-points, bands at 102 k-points): 22 s on 16 vCPUs (Intel Xeon).", "r²SCAN single point with density of states (20 atoms, 81 k-points, 648-point k-mesh for the density of states): 16 s on 16 vCPUs (AMD EPYC).", "r²SCAN+SOC single point with density of states (20 atoms, 81 k-points, 648-point k-mesh for the density of states): 46 s on 16 vCPUs (AMD EPYC).", "Together these used 39 vCPU-minutes."]}}